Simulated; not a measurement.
{"formula": "KNaMnSi4O10", "space_group": "P-1", "property": "refractive index and optical absorption", "method": {"name": "r²SCAN+U by independent particles, moved to HSE06's gap, without excitons, local fields, phonons or spin–orbit coupling", "program": "dft", "known_error": "We have no test on magnets, and in our tests on 54 other crystals with direct gaps over 1.2 eV, it missed the refractive index measured below the gap by 3% on average."}, "notes": ["In a magnet one shift for all transitions is crude, and those within an ion's own shell, which colour many such crystals, are missing.", "The onsets share the error of HSE06's gap. We have no test on such salts of divalent manganese, and in our tests on ten ionic halides without moments, to which it gave 4 to 6 eV, HSE06 was 1.1 to 2.6 eV narrower than the measured band gap.", "The remaining notes are on the crystal's structure and ground state.", "In our tests on oxides of divalent Mn or Ni, the gap in r²SCAN with a U was mostly too narrow, by up to 1.8 eV.", "r²SCAN+U can choose the wrong magnetic order, or give one to a crystal that really has none."], "values": {"refractive_index_at_long_wavelengths": 1.55, "electronic_permittivity": 2.39, "refractive_index_at_589_nm": 1.56, "birefringence_at_long_wavelengths": 0.008, "birefringence_at_589_nm": 0.008, "abbe_number": 65, "onset_of_direct_absorption_at_1_per_μm_eV": 5.65, "onset_above_band_gap_eV": 1.47, "onset_of_direct_absorption_at_10_per_μm_eV": 7.77, "direct_absorption_at_589_nm_per_μm": 0, "efficiency_of_an_ideal_solar_cell_0.5_μm_thick_by_direct_absorption_percent": 0.0}, "measured": ["Measured: refractive index 1.551 (at 589 nm, middle principal value).", "Measured: refractive index 1.551 (manaksite, middle principal value, white light).", "Measured: refractive index 1.54 (manaksite, least principal value, white light)."], "structure": {"cell": {"a": 7, "b": 8.171, "c": 9.989, "alpha": 105.76, "beta": 99.28, "gamma": 114.69}, "sites": [["K", "2i", 0.1652, 0.2982, 0.491], ["Na", "2i", 0.1604, 0.6257, 0.9105], ["Mn", "2i", 0.3399, 0.3936, 0.0912], ["Si", "2i", 0.0633, 0.8619, 0.2323], ["Si", "2i", 0.2929, 0.677, 0.3695], ["Si", "2i", 0.3686, 0.1347, 0.7684], ["Si", "2i", 0.4622, 0.796, 0.7127], ["O", "2i", 0.0341, 0.2859, 0.9327], ["O", "2i", 0.109, 0.0753, 0.7065], ["O", "2i", 0.1258, 0.7661, 0.3452], ["O", "2i", 0.1939, 0.4619, 0.2561], ["O", "2i", 0.2775, 0.0712, 0.2678], ["O", "2i", 0.328, 0.6838, 0.5367], ["O", "2i", 0.3688, 0.941, 0.784], ["O", "2i", 0.4205, 0.6352, 0.7806], ["O", "2i", 0.4653, 0.1725, 0.6346], ["O", "2i", 0.4996, 0.3216, 0.9167]], "relaxed_in": "r²SCAN+U (U = 1.7 eV on Mn)", "starting_structure": "a measured one from the Crystallography Open Database"}, "ground_state": {"method": "r²SCAN+U", "program": "dft", "energy_above_hull_meV_per_atom": 0, "magnetic_order": "antiferromagnetic"}, "notes_on_the_results": {"notes": ["Every transition is moved up by 0.99 eV, which makes the least direct gap 4.19 eV, as in HSE06. That is also its band gap, to within 0.02 eV.", "The transition across r²SCAN+U's least direct gap, at Γ, is forbidden or nearly so: its Kane energy 2|p|²/m is under 0.01 eV. No transition at that point up to 3.0 eV higher has a mean Kane energy of 1 eV.", "Direct absorption that is under 1 per μm, but can still matter in a thick piece, begins at the least direct gap of 4.19 eV.", "Some polarisation reaches 1 per μm at 5.39 eV, and at 5.98 eV all of them do, a spread of 0.59 eV. The first polarisation lies at 11° from a and the last nearly perpendicular to the ac plane, 88° apart."]}, "run_times": {"this_property": ["HSE06 single point with band energies (34 atoms, 18 k-points, bands at 6 k-points, spin-polarised): 3.0 min on 16 vCPUs (AMD EPYC).", "r²SCAN+U single point with independent-particle optics, 2 runs (34 atoms, 100 k-points, spin-polarised): 3.2 min (1 k-point for the optics, 64 empty bands) and 39 min (112 empty bands) on 16 vCPUs (AMD EPYC).", "Together these used 12 vCPU-hours."]}}